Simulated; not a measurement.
{"formula": "Pb2ZrTiO6", "space_group": "R3m", "property": "infrared spectrum", "method": {"name": "r²SCAN, from the harmonic vibrations at Γ and the Born charges", "program": "dft", "known_error": "In our tests of r²SCAN on 200 measured infrared and Raman lines of 41 crystals, half of the frequencies were within 1.6% and nine in ten within 7%, soft ones worst, but no intensity was compared with a measurement."}, "notes": ["By symmetry, the optical modes are 7A1 + 9E, seen in both Raman and infrared spectra; and 2A2, seen in neither.", "Only a few kinds of bond are examined in naming a mode's motion, so it may also stretch others.", "The lines are at their harmonic, transverse frequencies, and a negative one is imaginary. Stability away from Γ wasn't calculated. Intensities are areas, averaged over directions and for a mole of the formula as it's written. A relative one has the largest as 100, and is null where symmetry forbids the line. Brackets give the direction of the field that is absorbed. Only the main shares of the kinetic energy are given.", "r²SCAN can greatly overstate the polar distortion of a salt of Pb or Bi, and the frequencies and the static permittivity may then be well off.", "The values leave out spin–orbit coupling.", "The remaining notes are on the crystal's structure and ground state.", "In a wide-gap oxide of Ti, V, Nb, Ta, Mo or W, the gap in r²SCAN is typically 0 to 15% below the measured edge of absorption, by our tests."], "caution": "Some of these results are doubtful; see the notes after them.", "structure": {"cell": {"a": 5.735, "c": 14.245}, "sites": [["Pb", "3a", 0, 0, 0], ["Pb", "3a", 0, 0, 0.4975], ["Zr", "3a", 0, 0, 0.7296], ["Ti", "3a", 0, 0, 0.2297], ["O", "9b", 0.1667, 0.8333, 0.2936], ["O", "9b", 0.1768, 0.8232, 0.7987]], "relaxed_in": "r²SCAN", "starting_structure": "a calculated one from the Materials Project"}, "values": {"infrared_active_lines": 16, "strongest_line_cm-1": 211, "its_intensity_km_per_mol": 4700, "total_intensity_km_per_mol": 16354, "highest_polar_longitudinal_frequency_cm-1": 802, "lines": [{"frequency_cm-1": -19, "symmetry": "A2", "relative_intensity": null, "raman_active": false, "kinetic_energy": "O 100%"}, {"frequency_cm-1": 42, "symmetry": "E (⊥ c)", "relative_intensity": 13, "raman_active": true, "kinetic_energy": "Pb 83%"}, {"frequency_cm-1": 72, "symmetry": "E (⊥ c)", "relative_intensity": 45, "raman_active": true, "kinetic_energy": "O 46%, Pb 42%"}, {"frequency_cm-1": 93, "symmetry": "A1 (∥ c)", "relative_intensity": 0, "raman_active": true, "kinetic_energy": "Pb 97%"}, {"frequency_cm-1": 139, "symmetry": "A1 (∥ c)", "relative_intensity": 6, "raman_active": true, "kinetic_energy": "Pb 36%, Zr 26%, O 25%"}, {"frequency_cm-1": 140, "symmetry": "E (⊥ c)", "relative_intensity": 0, "raman_active": true, "kinetic_energy": "O 95%"}, {"frequency_cm-1": 211, "symmetry": "E (⊥ c)", "relative_intensity": 100, "raman_active": true, "kinetic_energy": "Zr 58%, O 32%"}, {"frequency_cm-1": 211, "symmetry": "A2", "relative_intensity": null, "raman_active": false, "kinetic_energy": "O 100%"}, {"frequency_cm-1": 253, "symmetry": "A1 (∥ c)", "relative_intensity": 57, "raman_active": true, "kinetic_energy": "O 58%, Zr 39%"}, {"frequency_cm-1": 285, "symmetry": "E (⊥ c)", "relative_intensity": 0, "raman_active": true, "kinetic_energy": "O 97%"}, {"frequency_cm-1": 310, "symmetry": "E (⊥ c)", "relative_intensity": 24, "raman_active": true, "kinetic_energy": "Ti 59%, O 29%"}, {"frequency_cm-1": 344, "symmetry": "A1 (∥ c)", "relative_intensity": 12, "raman_active": true, "kinetic_energy": "Ti 69%", "motion": "stretches Ti–O"}, {"frequency_cm-1": 353, "symmetry": "E (⊥ c)", "relative_intensity": 1, "raman_active": true, "kinetic_energy": "O 92%"}, {"frequency_cm-1": 394, "symmetry": "A1 (∥ c)", "relative_intensity": 0, "raman_active": true, "kinetic_energy": "O 90%"}, {"frequency_cm-1": 492, "symmetry": "E (⊥ c)", "relative_intensity": 68, "raman_active": true, "kinetic_energy": "O 97%", "motion": "stretches Ti–O and Zr–O"}, {"frequency_cm-1": 550, "symmetry": "E (⊥ c)", "relative_intensity": 0, "raman_active": true, "kinetic_energy": "O 83%", "motion": "stretches Zr–O and Ti–O"}, {"frequency_cm-1": 558, "symmetry": "A1 (∥ c)", "relative_intensity": 21, "raman_active": true, "kinetic_energy": "O 98%", "motion": "stretches Zr–O and Ti–O"}, {"frequency_cm-1": 802, "symmetry": "A1 (∥ c)", "relative_intensity": 0, "raman_active": true, "kinetic_energy": "O 99%", "motion": "stretches Zr–O and Ti–O"}]}, "ground_state": {"method": "r²SCAN", "program": "dft", "energy_above_hull_meV_per_atom": 31, "magnetic_order": "none"}, "notes_on_the_results": {"notes": ["The Born charges, as means over directions and each element's atoms, are 3.53 for Pb, 6.09 for Zr, 5.87 for Ti and −3.17 for O. A line's dipole needn't follow from the mean Born charges, since their principal values run from −5.07 to −2.07 for O.", "The lowest vibration at Γ, at 19i cm⁻¹, is too near zero to tell whether the crystal would distort.", "The remaining notes are on the crystal's structure and ground state.", "Another structure of this formula, one from the Materials Project in space group P4mm, lies 10 meV per atom below the crystal."]}, "run_times": {"this_property": ["r²SCAN DFPT Γ-point phonons, permittivity and Born charges with their ground state (10 atoms, 4×4×4 k-mesh, further k-points of its own for the field's response): 17 s on 16 vCPUs (AMD EPYC).", "r²SCAN DFPT Γ-point phonons with their ground state (10 atoms, 320 k-points): 36 s on 16 vCPUs (AMD EPYC).", "Together these used 14 vCPU-minutes."]}}